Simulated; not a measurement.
{"formula": "YMn2Ga5", "space_group": "I4/mmm", "property": "Bader charges", "method": {"name": "r²SCAN, with Bader's analysis of the density", "program": "our DFT code", "known_error": "In our tests on over 100 crystals, our DFT code's and VASP's mean charges of an element differed by 0.01 e in the median, and by about 0.3 e at most, in perchlorates, where our DFT code's match a calculation with all the electrons."}, "notes": ["Sites are numbered by element in the order of the structure's list, and are given only where an element's atoms differ by 0.05 e or more.", "A Bader charge is not an oxidation state: in a salt it's usually smaller, and in an alloy it also counts how the atoms share the space.", "Our own script averages the atoms' charges, and gives any maximum of the density on a bond between two like atoms of a non-metal or metalloid to those atoms.", "Electrons between the atoms, as in an electride, count as an atom's unless the density has a maximum there.", "The remaining notes are on the crystal's structure and ground state.", "r²SCAN can give a metal moments that are too large, or that the real one lacks, and can choose the wrong order."], "structure": {"cell": {"a": 4.089, "c": 15.967}, "sites": [["Y", "2a", 0, 0, 0], ["Mn", "4e", 0, 0, 0.2418], ["Ga", "2b", 0, 0, 0.5], ["Ga", "8g", 0, 0.5, 0.141]], "relaxed_in": "r²SCAN", "starting_structure": "a calculated one from the Alexandria database"}, "values": {"mean_charges_e": {"Y": 1.46, "Mn": 0.33, "Ga": -0.43}, "charges_of_unlike_sites_e": {"Ga1": -0.52, "Ga2": -0.4}, "mean_basin_volumes_Å3": {"Y": 15.0, "Mn": 13.1, "Ga": 18.5}}, "ground_state": {"method": "r²SCAN", "program": "our DFT code", "energy_above_hull_meV_per_atom": 54, "magnetic_order": "antiferromagnetic"}, "run_times": {"this_property": ["Our DFT code, r²SCAN single point with Bader charges (16 atoms, 392 k-points, spin-polarised): 34 s on 16 vCPUs (AMD EPYC)."]}}